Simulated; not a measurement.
{"formula": "InTi4N3", "space_group": "P6_3/mmc", "property": "surface energy and work function", "of": {"face": "(0 0 0 1)", "termination": "half a plane of In, with Ti at 2.41 Å beneath it as cut"}, "method": {"name": "r²SCAN on a slab", "program": "dft", "known_error": "In our r²SCAN tests, work functions were 0.2 eV too low on average and up to 0.7 (37 faces of 16 crystals), and five elements' mean surface energies within 21% of measurement; compounds' are untested."}, "notes": ["The surface stress is rough: in our test on one face of a metal, it went from 0.8 to 1.9 N/m with the mesh and the thickness.", "The cut leaves half of one plane on each side, and a face that ends in a whole plane can have very different values.", "The cut breaks 38.0 In–Ti (2.97 Å) and 25.3 In–In (3.02 Å) bonds per nm², for the two new faces together.", "The slab is bare and stoichiometric. A learned potential (PET-OMat) chose its cut and starting positions, from which r²SCAN relaxed it. A reconstruction may have been missed, and no other thickness was tried."], "values": {"surface_energy_J_per_m2": 1.78, "work_function_eV": 4.48, "tensile_surface_stress_averaged_over_directions_N_per_m": 4.0, "outer_atoms_move_out_from_slab_middle_A": {"In": -0.03}}, "structure": {"cell": {"a": 3.02, "c": 23.909}, "sites": [["In", "2c", "1/3", "2/3", 0.25], ["Ti", "4e", 0, 0, 0.1492], ["Ti", "4f", "1/3", "2/3", 0.0523], ["N", "2a", 0, 0, 0], ["N", "4f", "1/3", "2/3", 0.6026]], "relaxed_in": "r²SCAN", "starting_structure": "a calculated one, made by putting other elements into a structure from the Materials Project or the Crystallography Open Database and relaxing it with the learned potential PET-OMat", "slab": {"atoms": 32, "thickness_A": 23.9, "surface_cell": {"a": 3.02, "b": 5.23, "gamma": 90.0}}}, "ground_state": {"method": "r²SCAN", "program": "dft", "energy_above_hull_meV_per_atom": 0, "magnetic_order": "none"}, "notes_on_the_results": {"notes": ["Another cut of this face gives 1.98 J/m², as the mean of its two sides."]}, "run_times": {"this_property": ["The learned potential PET-OMat, first guess at the structure, which DFT may not use (16 atoms): 10 s on 4 vCPUs (Intel Xeon).", "The learned potential PET-OMat, screening and relaxations of candidate slabs, 4 runs: from 33 s (at most 112 atoms, 1 face) to 2.2 min (at most 200 atoms, 4 faces) on 16 vCPUs, summing to 5.2 min.", "r²SCAN relaxation in a fixed cell, 2 runs (64 atoms, 24 k-points, cell with vacuum): 6 s (5 steps) and 10 s (7 steps) on one H100 GPU.", "r²SCAN relaxation in a fixed cell (16 atoms, 144 k-points, cell with vacuum, 5 steps): 15 s on 16 vCPUs (Intel Xeon).", "r²SCAN relaxation in a fixed cell (32 atoms, 84 k-points, cell with vacuum, 5 steps): 2.2 min on 4 vCPUs (Intel Xeon 6975P-C).", "r²SCAN single point, 3 runs: from 21 s (16 atoms, 324 k-points, cell with vacuum) to 83 s (64 atoms, 54 k-points, cell with vacuum) on 16 vCPUs, summing to 2.6 min.", "r²SCAN single point, 4 runs: from 20 s (16 atoms, 972 k-points) to 4.1 min (16 atoms, 1,350 k-points) on 4 vCPUs, summing to 9.4 min.", "r²SCAN single point (64 atoms, 54 k-points, cell with vacuum): 9 s on one H100 GPU.", "Together these used 2.9 vCPU-hours and 25 s of an H100.", "These runs were for 4 cuts of its faces together."]}}